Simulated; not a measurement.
{"formula": "ScAl3", "space_group": "Pm-3m", "property": "Seebeck coefficient against doping and temperature", "of": {"carriers": "holes"}, "method": {"name": "Boltzmann equation at a constant relaxation time, on HSE06's bands with spin–orbit coupling, as our own script fitted them to its levels and r²SCAN's", "program": "The DFT code and BoltzTraP2 26.3.1", "known_error": "In our tests on five undoped semimetals at 300 K, it had the wrong sign in two, and missed the measured coefficients by 8 to 79 μV/K, while it gave another, Fe₂VAl, a false gap of about 1 eV. In later tests with the DFT code on ScAs and WSi₂, whose bands overlap by over 1 eV, it had the right signs, and missed their small coefficients by up to 7 μV/K. Our only test on a doped crystal whose bands overlap by over 0.1 eV in r²SCAN was Cu₃SbSe₄, which is really a semiconductor, and there it missed measured coefficients by up to 370 μV/K."}, "notes": ["Each mass is that of one parabolic band with as many holes and the same conductivity or Seebeck coefficient. Those are of the holes alone, and count the undoped crystal's own among them. The Seebeck mass is null where no such band was found.", "While one sign of carrier conducts, the coefficient depends on how the relaxation time changes with energy, and not on its length. The second set of values has scattering in proportion to the density of states, which in doped crystals missed measurements by more, nearly always falling short, and sometimes had the wrong sign. Among undoped semimetals it had the measured sign in CoSi, NbP, NbAs, TaAs and ScAs, but on r²SCAN's bands not in Fe₂VAl.", "Doping only moves the Fermi level in the static crystal's bands, which is crude at 10²¹ per cm³. Phonon drag and polarons are left out, and whether the crystal can be so doped or so heated isn't calculated."], "caution": "Some of these results are doubtful; see the notes after them.", "structure": {"cell": {"a": 4.086}, "sites": [["Sc", "1a", 0, 0, 0], ["Al", "3c", 0, 0.5, 0.5]], "relaxed_in": "r²SCAN", "starting_structure": "a calculated one from the Materials Project"}, "values": {"net_doping_per_cm3": [1e+18, 1e+19, 1e+20, 1e+21], "seebeck_coefficient_microvolt_per_K": {"300 K": [1, 1, 1, 0], "600 K": [2, 2, 2, 1], "900 K": [2, 2, 2, 1]}, "seebeck_coefficient_with_scattering_by_density_of_states_microvolt_per_K": {"300 K": [-2, -2, -2, -2], "600 K": [-1, -1, -2, -3], "900 K": [0, 0, 0, -2]}, "conductivity_over_relaxation_time_1e18_per_ohm_m_s": {"300 K": [820, 820, 820, 820], "600 K": [810, 810, 820, 820], "900 K": [810, 810, 810, 820]}, "undoped_seebeck_coefficient_microvolt_per_K": {"300 K": 1, "600 K": 2, "900 K": 2}, "undoped_seebeck_coefficient_with_scattering_by_density_of_states_microvolt_per_K": {"300 K": -2, "600 K": -1, "900 K": 0}, "undoped_conductivity_over_relaxation_time_1e18_per_ohm_m_s": {"300 K": 820, "600 K": 810, "900 K": 810}, "undoped_carriers_of_each_sign_per_cm3": {"300 K": 6e+21, "600 K": 6e+21, "900 K": 6e+21}, "fermi_level_below_the_valence_band_top_eV": {"300 K": [1.02, 1.02, 1.02, 1.08], "600 K": [1.01, 1.02, 1.02, 1.08], "900 K": [1.01, 1.01, 1.02, 1.08]}, "conductivity_mass_in_electron_masses": {"300 K": [0.4, 0.4, 0.4, 0.44], "600 K": [0.4, 0.4, 0.41, 0.44], "900 K": [0.41, 0.41, 0.41, 0.45]}, "seebeck_mass_in_electron_masses": {"300 K": [null, null, null, null], "600 K": [0.45, 0.45, 0.45, 0.38], "900 K": [0.51, 0.51, 0.5, 0.42]}, "highest_power_factor_over_relaxation_time_1e10_W_per_m_K2_s": {"300 K": 0.036, "600 K": 0.24, "900 K": 0.44}, "doping_at_that_power_factor_per_cm3": {"300 K": 1e+17, "600 K": 1e+17, "900 K": 1e+17}, "seebeck_coefficient_at_that_power_factor_microvolt_per_K": {"300 K": 1, "600 K": 2, "900 K": 2}, "overlap_of_these_bands_eV": 4.66}, "ground_state": {"method": "r²SCAN", "program": "dft", "energy_above_hull_meV_per_atom": 0, "magnetic_order": "none"}, "notes_on_the_results": {"notes": ["The bands are r²SCAN's, corrected by a fit to HSE06's own levels at 78 k-points. Near the edges the fit misses a point that is left out of it by about 19 meV, on average.", "The bands have an overlap of 4.66 eV, against an overlap of 4.24 eV in r²SCAN with spin–orbit coupling. A narrow gap or an overlap can change much with the method, and these results with it.", "Within 0.3 eV of their top, the valence bands have maxima at a point near k = (0.43, 0, 0) (6 valleys). Here k is in the reciprocal axes of the conventional cell. Valleys with a barrier of under 15 meV between them count as one.", "BoltzTraP2 interpolated the bands from 716 k-points that symmetry leaves distinct, and misses further points in and around the overlap by about 5 meV.", "If the real crystal has a gap, even HSE06 may leave it too narrow or closed, since the structure was relaxed without one, which can move the bonds that set it.", "The undoped crystal's own electrons and holes change the coefficient by 10 μV/K or more up to 10²¹ per cm³ at 300 K, up to 10²¹ at 600 K and up to 10²¹ at 900 K, and the second set's often at heavier doping and lower temperature too. Those values hang on the overlap, and on giving electrons and holes the same relaxation time.", "The undoped values hang on the overlap, and the coefficient above all on the assumption that electrons and holes have the same relaxation time. At 300 and 600 K the two sets disagree even in its sign, so the bands alone don't settle it.", "The highest power factor is sought among the dopings of 10¹⁷ to 10²¹ per cm³ that give the coefficient the carriers' own sign, and leave the Fermi level within 0.5 eV of the overlap. At 300, 600 and 900 K it is still rising at one of those limits. At 300, 600 and 900 K its coefficient is under 100 μV/K in size, so the carriers' own conduction of heat would leave a poor thermoelectric.", "The remaining notes are on the crystal's structure and ground state.", "Learned potentials relaxed some other structures of this formula and put them higher, and DFT didn't calculate them, so one may still be lower."]}, "run_times": {"this_property": ["r²SCAN+SOC single point with band energies, 4 runs (4 atoms, 686 k-points): from 6 s (bands at 15 k-points) to 8 s (bands at 10 k-points) on 4 vCPUs, summing to 29 s.", "r²SCAN+SOC single point with band energies, 3 runs (4 atoms, 686 k-points): from 6 s (bands at 243 k-points) to 9 s (bands at 225 k-points) on 16 vCPUs (AMD EPYC), summing to 21 s.", "Gaussian-process model of a hybrid's correction to the bands, 4 runs: 2 s each on 4 vCPUs (AMD EPYC), summing to 8 s.", "HSE06+SOC single point with band energies, 3 runs (4 atoms, 5×5×5 k-mesh, light settings): from 88 s (bands at 20 k-points) to 3.2 min (bands at 28 k-points) on 16 vCPUs (AMD EPYC), summing to 6.5 min.", "BoltzTraP2, band interpolation and Boltzmann transport (4 atoms, 9 bands, 716 irreducible k-points): 61 s on 4 vCPUs (AMD EPYC).", "BoltzTraP2, band interpolation and search for valleys (4 atoms, 9 bands, 716 irreducible k-points): 49 s on 4 vCPUs (AMD EPYC).", "Together these used 2.0 vCPU-hours."]}}